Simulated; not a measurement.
{"formula": "LiFeV(P2O7)2", "space_group": "P1", "property": "effective masses", "method": {"name": "r²SCAN+U without spin–orbit coupling or phonons, as the bare bands' conductivity masses, averaged over each edge's carriers at 300 K", "program": "The DFT code and BoltzTraP2 26.3.1"}, "notes": ["A carrier's mass is the harmonic mean over directions.", "The distance to the next band is the least at one k-point, among the states within 0.1 eV of the edge.", "A density-of-states mass is that of one band with both spins which would hold as many carriers.", "The moments are held in their order, which a real crystal may have lost at 300 K. Another order, even of nearly the same energy, can halve or double a heavy mass.", "Values are capped at 50 mₑ. A heavier mass is only rough, and the interpolation's noise can make it far too light.", "These masses can depend strongly on the U, and with the same U two codes differed by a quarter in one of our tests. Real carriers in such a crystal may hop as small polarons, which are left out.", "Coordinates of k are in the reciprocal axes of the conventional cell.", "The remaining notes are on the crystal's structure and ground state.", "In our tests on oxides, the gap in r²SCAN with a U missed measured ones by 0.5 eV on average, and was about as often too wide as too narrow.", "r²SCAN+U can choose the wrong magnetic order, or give one to a crystal that really has none."], "caution": "Some of these results are doubtful; see the notes after them.", "structure": {"cell": {"a": 4.823, "b": 6.932, "c": 8.025, "alpha": 90.17, "beta": 90.77, "gamma": 107.61}, "sites": [["Li", "1a", -0.0001, -0.0012, 0.0005], ["Fe", "1a", 0.049, 0.0563, 0.3695], ["V", "1a", 0.622, 0.6001, 0.8591], ["P", "1a", 0.0682, 0.4218, 0.083], ["P", "1a", 0.2332, 0.847, 0.6817], ["P", "1a", 0.4392, 0.811, 0.1863], ["P", "1a", 0.6234, 0.2375, 0.5898], ["O", "1a", 0.1138, 0.836, 0.5081], ["O", "1a", 0.229, 0.935, 0.176], ["O", "1a", 0.2521, 0.5789, 0.2168], ["O", "1a", 0.2599, 0.413, 0.9341], ["O", "1a", 0.4239, 0.7068, 0.7039], ["O", "1a", 0.4342, 0.2384, 0.439], ["O", "1a", 0.4384, 0.0704, 0.7213], ["O", "1a", 0.587, 0.8115, 0.0169], ["O", "1a", 0.6572, 0.8662, 0.326], ["O", "1a", 0.701, 0.4322, 0.6928], ["O", "1a", 0.8131, 0.4952, 0.0275], ["O", "1a", 0.8957, 0.1831, 0.5516], ["O", "1a", 0.9686, 0.2189, 0.1669], ["O", "1a", 1.0032, 0.8109, 0.8172]], "relaxed_in": "r²SCAN+U (U = 2.5 eV on Fe and 1 eV on V)", "starting_structure": "a calculated one from the Materials Project"}, "values": {"electron_mass_mₑ": 5.2, "electron_masses_by_direction_mₑ": {"along a": 1.8, "at 15° from [011]": "over 50", "at 11° from [01−1]": "over 50"}, "electron_density_of_states_mass_mₑ": 5.7, "effective_density_of_conduction_states_at_300_K_per_cm3": 3.4e+20, "conduction_bottom_at": "zone-boundary point k = (0, 0.5, 0)", "distance_to_the_next_conduction_band_of_its_spin_eV": 0.18, "distance_to_the_conduction_bottom_of_the_other_spin_eV": 0.85, "hole_mass_mₑ": 24, "hole_masses_by_direction_mₑ": {"at 11° from the normal to the bc plane": 12, "at 11° from b": 29, "at 3° from the normal to the ab plane": "over 50"}, "hole_density_of_states_mass_mₑ": 9.8, "effective_density_of_valence_states_at_300_K_per_cm3": 7.7e+20, "valence_top_at": "zone-boundary point k = (0, 0, 0.5)", "distance_to_the_next_valence_band_of_its_spin_eV": 0.47, "distance_to_the_valence_top_of_the_other_spin_eV": 0.55}, "ground_state": {"method": "r²SCAN+U", "program": "dft", "energy_above_hull_meV_per_atom": 8, "magnetic_order": "ferromagnetic", "kind_of_order_is_decided_in_this_method": false}, "notes_on_the_results": {"notes": ["Electrons, whose edge lies at the zone-boundary point k = (0, 0.5, 0): 1.78 mₑ along a, 130 at 15° from [011] and 270 at 11° from [01−1], with a harmonic mean of 5.24. Their density-of-states mass, that of one band with both spins which would hold as many carriers as all their valleys do, is 5.73 mₑ. At the edge's own wavevector, the next band of its spin lies 0.30 eV higher. Among the states within 0.1 eV of the edge, that vertical distance falls to about 0.18 eV. The other spin's edge lies about 0.85 eV higher.", "Holes, whose edge lies at the zone-boundary point k = (0, 0, 0.5): 12.4 mₑ at 11° from the normal to the bc plane, 28.9 at 11° from b and 140 at 3° from the normal to the ab plane, with a harmonic mean of 24.4. Their density-of-states mass, that of one band with both spins which would hold as many carriers as all their valleys do, is 9.79 mₑ. At the edge's own wavevector, the next band of its spin lies 0.59 eV lower. Among the states within 0.1 eV of the edge, that vertical distance falls to about 0.47 eV. The other spin's edge lies about 0.55 eV lower.", "HSE06 puts the valence top near k = (0.13, −0.25, 0.25), so the holes' masses may differ from these.", "The gap of these bands, 1.37 eV, is well under HSE06's, 3.01, but HSE06 can overstate the gaps of such compounds, so either may be the nearer.", "The remaining notes are on the crystal's structure and ground state.", "The magnetic order is undecided, since the lowest states are too close to rank with confidence.", "The gap depends on the order: in r²SCAN+U and on the same k-points, another state, with opposed spins and no net moment, has a gap that is 0.18 eV wider."], "on_the_method": {"known_error": "We have no test on magnets or on bands as narrow as its electrons' and holes', whose masses depend strongly on the functional and the U, and whose real carriers often hop as small polarons."}}, "run_times": {"this_property": ["r²SCAN+U single point with band energies, 5 runs (21 atoms, 160 k-points, spin-polarised): from 51 s (bands at 1 k-point) to 1.7 min (bands at 320 k-points) on 16 vCPUs, summing to 6.7 min.", "BoltzTraP2, band interpolation and Boltzmann transport (21 atoms, 3 bands, 373 irreducible k-points): 3 s on 4 vCPUs (AMD EPYC).", "Together these used 1.8 vCPU-hours."]}}